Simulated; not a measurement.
{"material": "amorphous Si₆₄B₂₉Al₇ oxynitride with 64% N", "nominal_atomic_percent": {"Al": 2.94, "B": 12.19, "N": 37.1, "O": 20.87, "Si": 26.9}, "how_its_cells_were_made": "The learned potential PET-MAD-S 1.6 cooled 6 melts of about 100 atoms (starting temperature 3800 to 4200 K) at 110 to 120 K/ps, with its pressure corrected to DFT's, to 45% of their starting temperature, and then to 300 K in a few ps. VASP, in r²SCAN+rVV10 without spin, then relaxed each glass's atoms and volume at 0 K. Springs kept the hot anions from pairing. So fast a quench leaves more disorder than a real glass has, and the composition may really crystallise or unmix.", "cell": "Number 3 of 6. One cell's values scatter about the glass's.", "atoms_in_the_cell": {"Al": 3, "B": 13, "N": 38, "O": 21, "Si": 27}, "structure": {"method": "A learned potential's quench, last relaxed in r²SCAN+rVV10 by our DFT code.", "cubic_cell_side_angstrom": 10.5, "positions_angstrom": {"Al": [[9.51, 5.62, 8.9], [8.54, 4.34, 3.02], [2.45, 1.27, 10.17]], "B": [[2.48, 7.64, 1.27], [1.6, 0.28, 6.8], [3.97, 9.54, 0.87], [1.38, 3.7, 9.34], [6.81, 4.16, 4.54], [3.13, 6.57, 7.37], [0.21, 0.4, 0.96], [9.49, 6.69, 2.82], [10.16, 9.41, 7.41], [6.63, 2.27, 2.76], [7.27, 7.3, 9.84], [0.9, 0.41, 3.52], [5.48, 6.11, 5.1]], "N": [[8.2, 4.21, 4.89], [5.6, 6.25, 1.78], [8.33, 6.02, 2.38], [6.68, 3.77, 2.95], [1.79, 6.6, 7.92], [9.5, 8.09, 3.21], [6.7, 8.08, 3.33], [6.98, 1.42, 6.68], [4.95, 10.32, 7.99], [5.55, 5.29, 8.05], [10.18, 3.09, 6.57], [1.72, 7.06, 5.32], [6.28, 7.04, 5.91], [2.53, 9.71, 6.55], [2.22, 4.68, 9.97], [1.5, 2.3, 8.93], [7.92, 3.91, 7.9], [2.72, 6.32, 2.06], [4.36, 6.58, 4.23], [1.24, 9.65, 4.1], [6.19, 2.0, 8.99], [10.22, 10.24, 10.44], [0.84, 1.83, 3.73], [3.79, 2.45, 0.03], [9.06, 1.59, 8.74], [6.21, 4.07, 0.07], [5.33, 9.87, 0.4], [3.7, 8.46, 1.79], [0.09, 8.44, 6.48], [6.28, 1.71, 1.45], [7.62, 9.66, 4.98], [6.4, 7.98, 8.86], [3.46, 5.36, 6.54], [7.99, 10.23, 2.12], [9.72, 5.79, 7.0], [7.84, 6.05, 9.48], [5.67, 4.62, 5.27], [4.11, 7.63, 7.49]], "O": [[0.11, 5.82, 2.99], [1.56, 1.39, 6.04], [9.05, 9.37, 8.17], [0.46, 0.06, 7.54], [0.22, 10.44, 2.31], [6.91, 1.59, 3.93], [2.92, 10.23, 0.29], [4.21, 4.13, 1.86], [4.97, 9.32, 5.48], [2.61, 7.41, 10.35], [7.41, 10.32, 9.89], [7.4, 7.84, 0.6], [1.17, 8.14, 1.6], [9.29, 1.11, 5.13], [2.19, 4.73, 4.19], [10.49, 4.01, 9.05], [0.09, 6.48, 9.93], [1.68, 3.84, 1.9], [9.61, 3.25, 2.2], [0.97, 1.64, 1.01], [4.55, 2.71, 7.0]], "Si": [[4.82, 4.34, 6.75], [0.44, 8.82, 2.78], [8.94, 4.37, 6.47], [1.65, 6.37, 9.61], [7.04, 7.07, 2.01], [6.32, 8.52, 4.98], [4.23, 7.0, 2.54], [5.9, 9.58, 9.32], [5.72, 6.97, 7.6], [5.46, 1.44, 7.54], [0.56, 2.65, 2.26], [5.54, 2.46, 0.02], [4.11, 9.24, 6.88], [5.76, 4.6, 1.65], [6.83, 4.77, 9.06], [9.04, 10.48, 9.38], [6.77, 0.07, 1.12], [3.13, 3.87, 0.68], [1.5, 8.74, 5.53], [2.96, 5.92, 5.01], [0.16, 1.97, 5.38], [1.63, 5.33, 2.79], [8.06, 9.16, 3.35], [7.66, 0.85, 5.2], [0.55, 6.79, 6.72], [10.43, 2.49, 8.22], [7.65, 2.23, 8.08]]}}, "density": {"method": "The volume that VASP's r²SCAN+rVV10 gave after the learned potential's quench.", "known_error": "It was 4% from the measured density (root mean square) in 45 oxide glasses and dense films.", "g_per_cm3": 2.65}, "thermal_conductivity": {"method": "Calculated by the harmonic theory of Allen and Feldman, in r²SCAN+rVV10 without spin, by our plane-wave PAW DFT code. That relaxed the cell's atoms again at its volume, to 0.003 eV/Å, and found its force constants by perturbation theory, at 500 eV and Γ. They were interpolated to 4×4×4 wavevectors, with the long-ranged forces of the Born charges. A mode's diffusivity sums its couplings to the others by the heat flux, and we gave that sum's delta function a Gaussian's standard deviation of 1.9 meV, which is four spacings of the lower half of the modes. The modes have Bose–Einstein statistics, and the structure is frozen at every temperature. Anharmonicity, the long free paths of sound waves, any electrons' heat and a film's interfaces are left out.", "known_error": "It usually reads low, and it failed its check on films. For about 55 bulk oxide glasses at room temperature, it gave a median 0.8 of the measured value, and 0.65 to 1.1 for eight in ten. About a quarter of those were measured as diffusivities, which we multiplied by our own heat capacities. For 19 oxide and nitride films the median was 0.8 too, but that range was 0.5 to 1.6, and it predicted the changes between one laboratory's films no better than assuming none. In–Zn and In–Ga–Zn oxides read 0.45 to 0.75, and no oxide of Hf or Zr could be checked. Other temperatures are nearly unchecked, and the cold values can be much lower still, as Si₃N₄'s was at 100 K.", "cautions": ["Some of these results are doubtful; see the notes after them."], "at_300_k_w_per_m_k": 1.15, "along_x_y_and_z_at_300_k_w_per_m_k": [1.13, 1.2, 1.12], "by_temperature_w_per_m_k": {"100 K": 0.431, "150 K": 0.686, "200 K": 0.884, "250 K": 1.03, "300 K": 1.15, "400 K": 1.31, "500 K": 1.41, "600 K": 1.47}, "notes_on_the_results": {"cautions": ["In this cell, halving or doubling the Gaussian changes the value at 100 K by 13%."]}}, "dielectric_response": {"method": "Perturbation theory in r²SCAN+rVV10 by our DFT code, on a shifted 2×2×2 mesh, with the ions' part from the harmonic modes at Γ. One soft mode can dominate that part in a cell.", "known_error": "These weren't themselves checked against measurements. In 356 oxide cells both constants were a median 2% above those of a method in VASP, whose static constant erred by about 25% against measured oxides. That one was 1.6 to 1.8 times too high for five of nine films with much La or Zr, and only 0.4 to 0.6 of the four highest measured constants, those of Nb₂O₅, SrTa₂O₆, LaLuO₃ and a bismuth borate.", "electronic_dielectric_constant": 3.32, "static_dielectric_constant": 6.46, "mean_born_charges_e": {"Al": 2.82, "B": 2.17, "N": -2.24, "O": -1.88, "Si": 3.25}}, "run_times": ["r²SCAN+rVV10 relaxation, perturbation theory with a field and Allen–Feldman sums in our DFT code (102 atoms): 403 s on 16 vCPUs (AMD EPYC)."]}